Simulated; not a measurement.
{"formula": "Ru3Sn7", "space_group": "Im-3m", "property": "vacancy", "of": {"defect": "Sn vacancy", "site": ["Sn", "16f", 0.1606, 0.1606, 0.1606], "charge": 0}, "method": {"name": "r²SCAN supercell, relaxed in a fixed cell", "program": "dft", "known_error": "In 25 pure metals the vacancy's energy was 0.3 eV from the measured one on average and up to 1.1 eV off; no alloy or metallic compound was checked, and of magnetic compounds only two oxides, whose O vacancies were 0.3 and 0.9 eV too high."}, "notes": ["It is in a supercell of 60 atoms that repeats every 9.4 Å.", "In the compound the chemical potential of Sn is at most its element's, and wherever it is lower, the vacancy costs less by as much.", "An element's sites are numbered in the order in which the structure lists them.", "The values leave out spin–orbit coupling."], "structure": {"cell": {"a": 9.397}, "sites": [["Ru", "12e", 0.345, 0, 0], ["Sn", "12d", 0.25, 0, 0.5], ["Sn", "16f", 0.1606, 0.1606, 0.1606]], "relaxed_in": "r²SCAN", "starting_structure": "a measured one from the Crystallography Open Database"}, "values": {"formation_energy_with_its_atom_put_in_its_element_eV": 2.3, "the_same_with_no_atom_moved_eV": 2.68, "element_as": "grey Sn (space group Fd-3m)", "change_of_net_moment_muB": 0.0}, "ground_state": {"method": "r²SCAN", "program": "dft", "energy_above_hull_meV_per_atom": 0, "magnetic_order": "none"}, "notes_on_the_results": {"notes": ["Of the sites that DFT relaxed, the cheapest is Sn2.", "Relaxing moves the nearest atoms: 3 Ru by 0.17 Å outwards on average; 4 Sn by between 0.40 Å inwards and 0.06 Å outwards.", "A learned potential (PET-OMat) gave DFT its first guesses, and found no other low minimum by pushing the atoms around this vacancy. From the undistorted crystal, DFT reached the same energy. Also relaxed: Sn1, 0.12 eV higher (its largest move is Sn's 0.13 Å)."]}, "run_times": {"this_property": ["The learned potential PET-OMat, relaxations of a supercell with a vacancy (59 atoms, 2 defect positions): 25 s on 16 vCPUs (Intel Xeon).", "r²SCAN relaxation in a fixed cell, 4 runs (16 k-points): from 3.6 min to 19 min (both of those: 59 atoms, 5 steps) on 16 vCPUs, summing to 46 min.", "r²SCAN single point, 11 runs: from 72 s (59 atoms, 16 k-points) to 25 min (59 atoms, 147 k-points) on 16 vCPUs, summing to 85 min.", "r²SCAN single point (20 atoms, 48 k-points): 38 s on 4 vCPUs (Intel Xeon).", "Together these used 35 vCPU-hours.", "Its runs, timed or not, include those on the perfect crystal, but not any shared ones behind its element's energy."]}}